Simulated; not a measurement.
{"formula": "Li3NdBi2", "space_group": "P-3m1", "property": "band gap", "method": {"name": "HSE06, without phonons or spin–orbit coupling", "program": "our DFT code", "known_error": "In our tests HSE06 closed several narrow gaps, of up to 0.3 eV, and an optical one of 0.75 eV. A zero can also be false where the real crystal has a lower symmetry."}, "notes": ["The remaining notes are on the crystal's structure and ground state.", "Nd is calculated as trivalent, with its 4f electrons held in the core, so their moment and levels are left out. Its PAW file is pslibrary's, regenerated with an added f projector that was set by agreement with VASP.", "The ground state's values with spin–orbit coupling are our DFT code's without it, plus the changes that VASP finds in r²SCAN, since our DFT code can't add it with our PAW files that hold 4f electrons in the core."], "caution": "Some of these results are doubtful; see the notes after them.", "values": {"band_gap_eV": 0.0}, "structure": {"cell": {"a": 4.688, "c": 7.48}, "sites": [["Li", "1a", 0, 0, 0], ["Li", "2d", "1/3", "2/3", 0.146], ["Nd", "1b", 0, 0, 0.5], ["Bi", "2d", "1/3", "2/3", 0.7537]], "relaxed_in": "r²SCAN", "starting_structure": "a measured one from the Crystallography Open Database"}, "ground_state": {"method": "r²SCAN", "program": "our DFT code", "energy_above_hull_meV_per_atom": 0, "band_gap_eV": 0.0, "band_gap_with_spin_orbit_eV": 0.0, "magnetic_order_without_4f_moments": "none"}, "notes_on_the_results": {"notes": ["The valence and conduction bands overlap, by at least 0.03 eV.", "With spin–orbit coupling a gap may open where bands touch or cross.", "The remaining notes are on the crystal's structure and ground state.", "The ground state's bands, in r²SCAN, touch or overlap only slightly, and that functional can close a real gap.", "Spin–orbit coupling takes the ground state's density of states at the Fermi level from 0.03 to 0.09 per eV per atom."]}, "run_times": {"this_property": ["Our DFT code, HSE06 single point (6 atoms, 144 k-points): 23 s on 16 vCPUs (AMD EPYC)."]}}